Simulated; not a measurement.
{"formula": "Cs5InBr6", "space_group": "C2/m", "property": "refractive index and optical absorption", "method": {"name": "r²SCAN+rVV10 by independent particles, moved to HSE06's gap, without excitons, local fields, phonons or spin–orbit coupling", "program": "dft", "known_error": "In our tests on 54 crystals with direct gaps over 1.2 eV, it missed the refractive index measured below the gap by 3% on average, while Abbe numbers were about a quarter too high, and absorption near the edge was often only half the measured."}, "notes": ["The onsets rest on HSE06's gap, which is too narrow in such halides, and leave out excitons, which lower a real edge and so take back part of that error. In our tests on five, that gap lay from 1.5 eV under the measured edge of absorption to 0.3 above it.", "Coordinates of k are in the reciprocal axes of the conventional cell.", "The remaining notes are on the crystal's structure and ground state.", "The gap of a halide in r²SCAN+rVV10 is typically 25 to 35% too narrow, by our tests."], "values": {"refractive_index_at_long_wavelengths": 1.72, "electronic_permittivity": 2.97, "refractive_index_at_589_nm": 1.77, "birefringence_at_long_wavelengths": 0.001, "birefringence_at_589_nm": 0.001, "abbe_number": 23, "onset_of_direct_absorption_at_1_per_μm_eV": 4.54, "onset_above_band_gap_eV": 0.01, "onset_of_direct_absorption_at_10_per_μm_eV": 4.64, "direct_absorption_at_589_nm_per_μm": 0, "efficiency_of_an_ideal_solar_cell_0.5_μm_thick_by_direct_absorption_percent": 0.0}, "structure": {"cell": {"a": 8.708, "b": 15.078, "c": 8.704, "beta": 109.54}, "sites": [["Cs", "2a", 0, 0, 0], ["Cs", "4g", 0, 0.3294, 0], ["Cs", "4h", 0, 0.1654, 0.5], ["In", "2d", 0, 0.5, 0.5], ["Br", "4i", 0.2652, 0, 0.7438], ["Br", "8j", 0.2378, 0.3414, 0.7392]], "relaxed_in": "r²SCAN+rVV10", "starting_structure": "a calculated one from the Alexandria database"}, "ground_state": {"method": "r²SCAN+rVV10", "program": "dft", "energy_above_hull_meV_per_atom": 62, "magnetic_order": "none"}, "notes_on_the_results": {"notes": ["Every transition is moved up by 0.54 eV, which makes the least direct gap 4.53 eV, as in HSE06. That is also its band gap.", "The transition across r²SCAN+rVV10's least direct gap, at the zone-boundary point k = (0, 0, 0.5), is allowed: its Kane energy 2|p|²/m is 1.79 eV, as a mean over polarisations.", "Some polarisation reaches 1 per μm at 4.53 eV, and at 4.63 eV all of them do, a spread of 0.10 eV. The first polarisation lies nearly perpendicular to the ab plane and the last along b, 90° apart.", "Up to 12 eV, the mean ε₂, smoothed by 0.1 eV, has peaks of 3.3 at 4.9 eV, 5.3 at 6.3 eV, 2.7 at 8.3 eV and 3.5 at 9.4 eV."]}, "run_times": {"this_property": ["HSE06 single point with band energies (12 atoms, 12 k-points, bands at 7 k-points): 12 s on 16 vCPUs (AMD EPYC).", "r²SCAN+rVV10 single point with independent-particle optics (12 atoms, 36 k-points, 139 bands, k·p interpolation between the k-points): 99 s on 4 vCPUs (Intel Xeon).", "r²SCAN+rVV10 single point with independent-particle optics (12 atoms, 36 k-points, 1 k-point for the optics, 40 empty bands): 53 s on 4 vCPUs (Intel Xeon).", "Together these used 13 vCPU-minutes."]}}